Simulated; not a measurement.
{"material": "amorphous Si₉₃Ti₇ oxide", "family": "silicate glasses and oxynitrides", "design": {"base": "Si", "second": "Ti", "second_percent": 7, "third": null, "third_percent": 0, "fourth": null, "fourth_percent": 0, "nitrogen": 0}, "nominal_atomic_percent": {"O": 66.67, "Si": 31.0, "Ti": 2.33}, "method": "One cell of this glass, which learned potentials quenched from the melt and DFT then relaxed. One cell's values scatter about the glass's. Springs kept the hot anions from pairing. So fast a quench leaves more disorder than a real glass has, and the composition may really crystallise or unmix. VASP then calculated the cells in r²SCAN+rVV10 at one k-point, without spin. A learned potential proposes how the ions follow a strain or a field, and directions in which it slides are pinned. That can leave one cell's modulus a fifth too high. The moduli are Voigt's averages, an upper bound. Neighbours are counted within 1.32 times the cation's usual distance to its three nearest anions, and their means are over the cations. The mean bond length averages each kind of bond's median. The formation energy is from the elements' crystals and molecules, with no correction. The electrons' responses are plain r²SCAN's. The spectrum is of independent electrons on a finer mesh, with the empty bands raised by HSE06's shift. Tauc's line is fitted where α is 30,000 to 100,000 per cm, and no gap is given where it ends well below the cells' lowest transitions. The index is at 633 nm, from ε∞ in a finite field, with that spectrum's dispersion.", "check_against_measurements": {"summary": "Against measurements on dense films and bulk glasses of oxides and oxynitrides, this method's mean error, and its root-mean-square error in a change, were: density 1% low and 5% (45 cases); Young's modulus 18% low and 21% (29 cases); index 1% high and 3% (34 cases); dielectric constant κ 3% low and 37% (76 cases); Tauc gap 13% low and 23% (31 cases, and 1 with no value). Over amorphous materials of all sorts, they were 1% high and 2% for 50 bond lengths, and 1% high and 13% for 53 coordination numbers. No formation energy or thermal conductivity was compared.", "properties": {"density": {"bar": "met", "least_change_taken_as_resolved": "12%"}, "Young's modulus": {"bar": "missed, with an error in a change of 21% (23% among films), against a bar of 11% and 64% for predicting no change", "least_change_taken_as_resolved": "26%"}, "refractive index": {"bar": "missed, with an error in a change of 4.1% among films, against a bar of 3.5% and 19% for predicting no change", "least_change_taken_as_resolved": "7%"}, "dielectric constant κ": {"bar": "missed, with an error in a change of 37% (45% among films), against a bar of 15% and 90% for predicting no change", "least_change_taken_as_resolved": "45%"}, "Tauc gap": {"bar": "missed, with an error in a change of 23%, against a bar of 9% and 39% for predicting no change", "least_change_taken_as_resolved": "26%"}, "mean bond length": {"bar": "missed, with an error in a change of 2.7% among films, against a bar of 2% and 22% for predicting no change", "least_change_taken_as_resolved": "4%"}, "mean coordination number": {"bar": "missed, with an error in a change of 13% (15% among films), against a bar of 10% and 69% for predicting no change", "least_change_taken_as_resolved": "17%"}}}, "atoms_in_the_cell": {"O": 66, "Si": 31, "Ti": 2}, "density_g_per_cm3": 2.369, "youngs_modulus_gpa": 67.682, "mean_coordination": 4.03, "mean_bond_length_angstrom": 1.636, "formation_energy_ev_per_atom": -2.983, "static_dielectric_constant": 4.204, "refractive_index": 1.517, "bulk_modulus_gpa": 39.922, "shear_modulus_gpa": 27.797, "electronic_dielectric_constant": 2.271, "hse06_gap_between_levels_at_gamma_ev": 5.287, "failures": [], "structure_from_the_learned_potential": {"cubic_cell_side_angstrom": 11.26, "positions_angstrom": {"O": [[5.899, 0.585, 3.606], [9.773, 5.198, 10.339], [9.377, 7.044, 3.226], [3.795, 10.903, 4.429], [2.252, 2.519, 1.128], [5.958, 9.666, 5.233], [0.373, 5.833, 3.965], [1.004, 11.08, 8.147], [8.269, 4.932, 8.179], [3.922, 5.6, 10.909], [10.037, 10.018, 2.174], [8.113, 0.359, 2.532], [0.479, 3.81, 5.803], [10.088, 3.724, 3.651], [0.763, 9.708, 10.434], [8.805, 4.271, 5.723], [3.467, 0.477, 8.236], [6.023, 4.932, 1.241], [0.39, 7.772, 2.197], [5.38, 10.107, 9.205], [7.741, 5.057, 3.413], [1.442, 2.324, 7.862], [3.388, 2.143, 3.587], [8.411, 2.368, 7.537], [10.601, 5.448, 1.523], [10.488, 6.468, 8.188], [2.174, 8.176, 4.003], [5.492, 2.406, 8.298], [2.637, 6.066, 5.828], [5.291, 9.341, 2.756], [8.385, 9.632, 4.4], [4.811, 1.141, 10.412], [7.661, 8.836, 9.386], [10.326, 0.247, 4.007], [10.003, 8.94, 7.966], [8.19, 10.795, 7.641], [7.72, 8.427, 6.776], [1.374, 3.6, 3.301], [6.434, 3.853, 6.465], [7.732, 2.506, 4.029], [1.296, 10.31, 2.908], [10.101, 0.271, 9.552], [6.362, 3.367, 10.575], [7.347, 1.131, 9.807], [0.134, 1.096, 1.707], [10.599, 3.828, 8.236], [8.502, 3.878, 0.906], [2.444, 8.816, 1.2], [4.605, 7.048, 1.665], [1.64, 4.889, 7.916], [10.756, 7.458, 5.72], [11.039, 3.2, 0.25], [2.731, 7.838, 10.071], [7.11, 7.316, 4.605], [3.858, 3.991, 6.857], [5.386, 7.488, 9.719], [7.122, 7.417, 2.051], [2.261, 0.969, 5.898], [3.204, 10.397, 10.569], [1.278, 8.015, 7.186], [6.059, 9.039, 0.328], [6.527, 2.358, 1.721], [3.811, 6.2, 8.285], [1.088, 1.092, 10.511], [4.745, 1.821, 5.808], [3.609, 4.506, 2.121]], "Si": [[0.258, 4.195, 4.255], [11.199, 11.101, 2.66], [3.542, 1.181, 4.903], [9.075, 10.625, 3.357], [7.817, 6.677, 3.306], [7.056, 1.485, 2.966], [3.932, 6.782, 9.773], [7.953, 3.837, 7.021], [5.995, 2.029, 9.773], [5.751, 8.211, 1.691], [9.783, 5.148, 8.74], [4.191, 11.157, 9.575], [5.118, 2.998, 6.851], [0.822, 1.996, 0.561], [5.252, 10.4, 3.972], [2.721, 3.194, 2.531], [2.062, 0.873, 7.509], [0.714, 3.677, 7.415], [4.505, 5.494, 1.171], [1.623, 8.75, 2.592], [3.023, 5.324, 7.212], [6.142, 8.887, 9.971], [9.98, 4.403, 0.461], [8.56, 3.881, 4.18], [10.791, 6.532, 2.695], [6.898, 3.652, 0.813], [7.303, 8.772, 5.269], [0.401, 11.124, 9.668], [10.916, 7.764, 7.317], [2.241, 9.149, 10.886], [8.405, 9.231, 7.991]], "Ti": [[1.374, 7.322, 5.426], [8.668, 0.939, 8.626]]}}, "structure_relaxed_by_dft": {"cubic_cell_side_angstrom": 11.233, "positions_angstrom": {"O": [[5.895, 0.576, 3.626], [9.742, 5.204, 10.322], [9.359, 7.033, 3.228], [3.773, 10.865, 4.418], [2.258, 2.515, 1.115], [5.932, 9.63, 5.25], [0.379, 5.826, 3.965], [0.996, 11.025, 8.123], [8.219, 4.943, 8.166], [3.916, 5.569, 10.874], [10.024, 9.994, 2.163], [8.097, 0.359, 2.515], [0.476, 3.8, 5.795], [10.071, 3.709, 3.641], [0.747, 9.665, 10.418], [8.777, 4.302, 5.705], [3.448, 0.493, 8.214], [6.022, 4.93, 1.23], [0.405, 7.768, 2.211], [5.366, 10.09, 9.166], [7.724, 5.039, 3.381], [1.393, 2.301, 7.853], [3.392, 2.13, 3.569], [8.368, 2.376, 7.495], [10.59, 5.442, 1.523], [10.449, 6.466, 8.161], [2.209, 8.162, 4.004], [5.498, 2.385, 8.27], [2.62, 6.029, 5.811], [5.287, 9.318, 2.76], [8.347, 9.597, 4.375], [4.796, 1.143, 10.392], [7.652, 8.831, 9.366], [10.299, 0.234, 4.016], [9.995, 8.948, 7.95], [8.159, 10.782, 7.593], [7.73, 8.391, 6.761], [1.385, 3.596, 3.297], [6.395, 3.863, 6.437], [7.722, 2.495, 4.032], [1.309, 10.296, 2.916], [10.064, 0.254, 9.52], [6.371, 3.358, 10.542], [7.341, 1.11, 9.783], [0.139, 1.106, 1.719], [10.543, 3.826, 8.22], [8.497, 3.855, 0.912], [2.455, 8.8, 1.201], [4.594, 7.04, 1.649], [1.623, 4.874, 7.916], [10.737, 7.449, 5.703], [11.022, 3.197, 0.238], [2.718, 7.802, 10.047], [7.082, 7.283, 4.594], [3.817, 3.943, 6.856], [5.377, 7.473, 9.705], [7.114, 7.407, 2.035], [2.239, 0.974, 5.877], [3.19, 10.365, 10.532], [1.287, 8.004, 7.17], [6.048, 9.046, 0.327], [6.503, 2.357, 1.726], [3.809, 6.178, 8.254], [1.081, 1.072, 10.487], [4.736, 1.797, 5.794], [3.612, 4.5, 2.122]], "Si": [[0.265, 4.187, 4.248], [11.178, 11.078, 2.667], [3.528, 1.172, 4.888], [9.05, 10.592, 3.344], [7.798, 6.659, 3.291], [7.038, 1.48, 2.967], [3.928, 6.756, 9.744], [7.916, 3.854, 6.995], [5.992, 2.017, 9.75], [5.742, 8.202, 1.682], [9.737, 5.153, 8.722], [4.176, 11.136, 9.546], [5.101, 2.979, 6.831], [0.825, 1.989, 0.557], [5.238, 10.368, 3.982], [2.727, 3.185, 2.52], [2.038, 0.864, 7.488], [0.69, 3.667, 7.409], [4.501, 5.483, 1.164], [1.644, 8.739, 2.598], [3.008, 5.293, 7.199], [6.13, 8.878, 9.946], [9.965, 4.398, 0.461], [8.543, 3.876, 4.168], [10.772, 6.526, 2.694], [6.891, 3.643, 0.813], [7.278, 8.736, 5.264], [0.39, 11.078, 9.645], [10.897, 7.761, 7.301], [2.233, 9.116, 10.858], [8.394, 9.223, 7.972]], "Ti": [[1.381, 7.304, 5.41], [8.648, 0.948, 8.584]]}}, "run_times": ["melt and quench on the learned potential PET-MAD-S 1.6 (with VASP's single points, to correct its pressure), 6 runs (99 to 102 atoms): 4,328 to 8,093 s each on 4 vCPUs (AMD EPYC).", "r²SCAN+rVV10 relaxation in VASP, 6 runs (99 to 102 atoms): 255 to 990 s each on 16 vCPUs (AMD EPYC, Intel Xeon).", "r²SCAN response to a field in VASP, 4 runs (99 to 102 atoms): 1,385 to 2,159 s each on 16 vCPUs (AMD EPYC).", "r²SCAN+rVV10 force constants in VASP, 4 runs (99 to 102 atoms): 479 to 1,034 s each on 16 vCPUs (AMD EPYC, Intel Xeon).", "r²SCAN+rVV10 elastic constants in VASP, 6 runs (99 to 102 atoms): 635 to 1,922 s each on 16 vCPUs (AMD EPYC, Intel Xeon).", "HSE06 levels in VASP, 4 runs (99 to 102 atoms): 116 to 192 s each on 16 vCPUs (AMD EPYC, Intel Xeon).", "r²SCAN optical spectrum in VASP, 4 runs (99 to 102 atoms): 381 to 863 s each on 16 vCPUs (AMD EPYC, Intel Xeon).", "r²SCAN response to a field in VASP (again, by damped steps, as the Born charges had missed their sum rule), 3 runs (99 to 102 atoms): 1,153 to 2,859 s each on 16 vCPUs (AMD EPYC, Intel Xeon)."]}